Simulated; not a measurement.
{"property": "core-level binding energies and their shifts (XPS)", "surface": "α-cristobalite SiO₂(101) with 4.9 single silanols per nm²", "species": "What this step leaves on the surface.", "step": "Next cycle's ligand exchange, on α-cristobalite SiO₂(101) with 4.9 single silanols per nm²: first HfCl₄ binds at O–H and loses Cl as HCl; then H₂O replaces the grafted group's Cl with OH, releasing HCl (three times); and in this step Zr(NMe₂)₄ binds at the grafted group's O–H and loses NMe₂ as HNMe₂", "equation": "Hf–O–H* + Zr(NMe₂)₄ → Hf–O–Zr(NMe₂)₃* + HNMe₂", "notation": "A star marks what is bound to the surface. The atoms before a grafted atom count the surface's hydrogens that its ligands have taken, and it may be bonded to more. NMe₂ is dimethylamido.", "molecules": ["HfCl₄, hafnium tetrachloride", "H₂O, water", "Zr(NMe₂)₄, tetrakis(dimethylamido)zirconium (TDMAZ)", "HNMe₂, dimethylamine"], "series": ["Core levels after a step on α-cristobalite SiO₂(101) with 4.9 single silanols per nm²: first HfCl₄ binds at O–H and loses Cl as HCl; then H₂O replaces the grafted group's Cl with OH, releasing HCl (three times); and in this step M(NMe₂)₄ binds at the grafted group's O–H and loses NMe₂ as HNMe₂, changing the central atom M", "Core levels after a step on α-cristobalite SiO₂(101) with 4.9 single silanols per nm²: first HfCl₄ binds at O–H and loses Cl as HCl; then H₂O replaces the grafted group's Cl with OH, releasing HCl (three times); and in this step ZrL₄ binds at the grafted group's O–H and loses L as HL, changing the ligand L", "Core levels after a step on α-cristobalite SiO₂(101) with 4.9 single silanols per nm², at a grafted M–OH: Zr(NMe₂)₄ binds at O–H and loses NMe₂ as HNMe₂, changing the hydroxide or amide that is grafted beneath"], "slab": "The slab was cut from the bulk crystal, with two sheets of tetrahedra. Its lowest layers are held at the bulk's places, and their cut bonds are capped with H. Its top was annealed with the learned potential PET-MAD-S 1.6, and r²SCAN+rVV10 then chose among several forms. Here its cell has 67 O, 32 Si, 35 H, Hf, Zr, 6 C and 3 N in all, on 1.63 nm², which makes 0.61 of the added species per nm².", "definition": "A binding energy is the energy that takes one electron out of that atom's core shell, with the other electrons relaxed and the nuclei held, as in the main line of an X-ray photoelectron spectrum (XPS). It counts from the clean face's vacuum level, with the substrate's own lines held where they are on the clean face, as spectra are aligned in practice. A measured spectrum counts from the sample's Fermi level, and so lies several eV lower, so it's the distances between the lines here, the substrate's included, that compare with one. A shift is this line less the other, so that a positive one is a higher binding energy. Its initial-state part is the change in the depth of the shell's Kohn–Sham level without a hole, and its final-state part is the rest, which is negative where the hole is better screened. Satellites, multiplets and vibrations are left out.", "method": "Plane-wave PAW DFT in VASP 6.6.1, in r²SCAN, HSE06 and PBEsol, all on that one structure, with a cutoff of 450 eV, real-space projectors, Gaussian smearing of 0.05 eV, the Γ point, and the Coulomb kernel cut off across the vacuum. The PAW files are O, Si_GW, H, Hf_sv_GW, Zr_sv, C and N_GW. Each energy is the difference of two self-consistent total energies, with and without the hole (ΔSCF). The hole is spherical and has no spin, and the rest of the core is frozen. The runs have no spin. The electron leaves the slab. Our own classical correction turns the thin slab, with a hole in every cell, into a thick solid with one hole. It treats the hole as a charge in a layered dielectric (after Komsa and Pasquarello, Phys. Rev. Lett. 110, 095505, 2013), whose permittivity is the slab's own answer to a field in r²SCAN. With a hole the bands' fillings are held, with few or no empty bands, so VASP's warnings of too few bands and of their order are expected. The energy is minimised until a step gains under 3 meV, or for at most 16 steps (twice, if those still gain over 30), in PBEsol from the ground state's orbitals, and then in each other functional from the last one's. That aims at the state which grows out of the ground state, though where the hole pulls an empty level down, electrons can drift into it. Charges are Bader's, from critic2, and count the hole's own. They're only a rough guide to a shift, since a hole makes its atom's basin swell, and the border between two atoms of one element moves easily. So a species' gain of Bader electrons overstates what the hole draws from the slab, most of all where its atom is bonded to the surface. A bond here is a distance within about 0.4 Å of the sum of two covalent radii.", "scale": "The calculation gives only differences, so each functional is made to match one measured line of each element, which no shift depends on: Hf 4f7/2 at 14.2 eV from the Fermi level in hafnium (as given by the X-Ray Data Booklet), with HSE06 made to match r²SCAN on HfCl4 gas instead; Zr 3d5/2 at 178.8 eV from the Fermi level in zirconium (as given by the X-Ray Data Booklet), with HSE06 made to match r²SCAN on ZrCl4 gas instead; O 1s at 539.9 eV in H2O gas (as given by Ozaki et al., 2016); N 1s at 405.52 eV in NH3 gas (as given by Jana and Herbert, 2023); C 1s at 290.84 eV in CH4 gas (as given by Wang and Chong, 2025); Si 2p3/2 at 107.1 eV in SiH4 gas (our estimate from the 107.3 eV that Ozaki et al., 2016 give for Si 2p, which we take for the doublet's centre). ", "known_errors": "Our lab check was on OH, water and small molecules on oxides, half of them on TiO₂. r²SCAN missed 14 measured shifts between two lines of one element in one sample by 0.30 eV on average, or 11% of their mean size (HSE06 by 0.31 eV and PBEsol by 0.29 eV), and by 1.1 at most, and had the right sign in 14 of the 14 of 0.2 eV or more. It missed 4 distances between lines of unlike elements by 0.34 eV on average, or 0.16% (HSE06 by 0.26 eV and PBEsol by 0.53 eV), and by 0.5 at most. That met our own marks. It had no case like this one, with such a species on this sort of substrate, so these values' errors may be larger. A transition metal's own line in a compound is less sure: r²SCAN missed 6 measured shifts of Ti, Cr, Fe and Co between gases by 0.45 eV on average, or 18% (HSE06 by 0.30 eV). The scale of Hf and Zr is set in a metallic crystal, and carries over to other materials less well. On such scales r²SCAN's binding energies of gases were off from measurements by -0.1 to +0.1 eV for Sn, -1.2 to -0.3 eV for Ti, -1.1 to -0.3 eV for Cr, +0.3 to +0.4 eV for Fe and +0.2 to +0.9 eV for Co (at most 0.3%), and no other element was tested. A distance between such a line and another element's has that error too, and shifts between like compounds should be surer. On the molecules by which we chose the PAW files, r²SCAN's shifts differed on average from those of all-electron PySCF, whose whole core relaxes, by 0.04 eV for Hf (2%; 3 molecules; 0.25 eV in the final-state part alone), 0.05 eV for Zr (2%; 4 molecules; 0.05 eV in the final-state part alone), 0.03 eV for O (2%; 8 molecules; 0.05 eV in the final-state part alone), 0.04 eV for N (1%; 8 molecules; 0.02 eV in the final-state part alone), 0.05 eV for C (1%; 10 molecules; 0.03 eV in the final-state part alone) and 0.18 eV for Si (7%; 6 molecules; 0.11 eV in the final-state part alone). In tests on a few insulators and semiconductors, a line moved by 0.03 eV on average and 0.16 at most with the holes twice as far apart, at the same coverage (21 holes, in PBEsol); by 0.03 eV on average and 0.10 at most with a thicker slab (9 holes, in PBEsol); by 0.01 eV on average and 0.08 at most with a finer k-mesh (15 holes, in PBEsol); by 0.03 eV on average and 0.13 at most with a cutoff of 600 eV and exact projectors (9 holes, in r²SCAN). Between our thin slabs of one compound, the distance of the substrate's own lines from each other varies by up to about 0.4 eV (0.7 in SrTiO₃). No shift of a surface species from a free molecule was checked against measurements, and such a one also has the error of the face's vacuum level. The lines are for this coverage, and include the field of the species in the other cells. In three PBEsol tests outside metals, a quarter of the coverage moved a line by 0.14 to 0.37 eV, or 14 to 27% of the species' change to the vacuum level. A line also depends on its structure: bonds 0.02 Å shorter moved one molecule's Hf 4f by 0.22 eV.", "substrate": {"about": "Its own lines are of a hole on one atom near the clean slab's middle, which is only 4 Å under its outermost atoms, moved by their initial-state shifts to the mean of that element's atoms there.", "binding_energy_eV": {"Si 2p3/2": {"r²SCAN": 108.64, "HSE06": 108.69, "PBEsol": 108.4}, "O 1s": {"r²SCAN": 537.97, "HSE06": 537.95, "PBEsol": 537.94}}, "electronic_permittivity_in_the_slab's_middle_in_r²SCAN": 2.2, "change_of_the_vacuum_level_from_the_clean_face's_in_r²SCAN_eV": -0.31}, "lines": [{"line": "Hf 4f7/2", "atom": "Hf1", "which_is": "Hf in C6H21HfN3O3Zr, bonded to 3 O, and to 2 O of the surface", "atoms_like_it_with_itself": 1, "bond_lengths_ang": {"O": [1.95, 2.07, 2.1], "surface O": [1.97, 2.0]}, "height_over_the_clean_face's_outermost_heavy_atom_ang": 0.9, "doubt": "Its energy was slow to settle, probably as electrons drifted into a level that the hole pulls down. So every functional's value may include some or all of that transfer, and a measured line may be split, or lie higher. ", "binding_energy_eV": {"r²SCAN": 22.28, "HSE06": 22.33, "PBEsol": 21.89}, "shifts": [{"from": "free HfCl4's Hf bonded to 4 Cl", "eV": {"r²SCAN": -1.98, "HSE06": -1.94, "PBEsol": -2.0}, "initial-state_part_in_r²SCAN_eV": -1.63, "final-state_part_in_r²SCAN_eV": -0.35}], "in_r²SCAN": {"bader_charge_without_and_with_the_hole_e": [2.66, 2.84], "species'_gain_of_bader_electrons_with_the_hole": 0.37, "correction_for_the_hole's_images_already_included_eV": 2.2}}, {"line": "Zr 3d5/2", "atom": "Zr2", "which_is": "Zr in C6H21HfN3O3Zr, bonded to 3 N and 2 O, and to O of the surface", "atoms_like_it_with_itself": 1, "bond_lengths_ang": {"N": [2.05, 2.06, 2.09], "O": [2.26, 2.28], "surface O": [2.56]}, "height_over_the_clean_face's_outermost_heavy_atom_ang": 2.5, "binding_energy_eV": {"r²SCAN": 185.63, "HSE06": 185.64, "PBEsol": 185.28}, "shifts": [{"from": "free Zr(NMe2)4's Zr bonded to 4 N", "eV": {"r²SCAN": 0.41, "HSE06": 0.41, "PBEsol": 0.35}, "initial-state_part_in_r²SCAN_eV": 0.92, "final-state_part_in_r²SCAN_eV": -0.51}], "in_r²SCAN": {"bader_charge_without_and_with_the_hole_e": [2.46, 2.39], "species'_gain_of_bader_electrons_with_the_hole": 0.1, "correction_for_the_hole's_images_already_included_eV": 2.36}}, {"line": "O 1s", "atom": "O3", "which_is": "O in C6H21HfN3O3Zr, bonded to H, Hf and Zr", "atoms_like_it_with_itself": 2, "bond_lengths_ang": {"H": [0.96], "Hf": [2.07], "Zr": [2.26]}, "height_over_the_clean_face's_outermost_heavy_atom_ang": 1.3, "binding_energy_eV": {"r²SCAN": 537.21, "HSE06": 537.23, "PBEsol": 537.17}, "shifts": [{"from": "the substrate's own line", "eV": {"r²SCAN": -0.76, "HSE06": -0.72, "PBEsol": -0.77}, "initial-state_part_in_r²SCAN_eV": -0.47, "final-state_part_in_r²SCAN_eV": -0.29}, {"from": "free H2O's O bonded to 2 H", "eV": {"r²SCAN": -2.69, "HSE06": -2.67, "PBEsol": -2.73}, "initial-state_part_in_r²SCAN_eV": 0.11, "final-state_part_in_r²SCAN_eV": -2.8}], "in_r²SCAN": {"bader_charge_without_and_with_the_hole_e": [-1.34, -0.81], "species'_gain_of_bader_electrons_with_the_hole": 0.13, "range_of_the_like_atoms'_initial-state_shifts_from_this_one_eV": [0.0, 0.07], "correction_for_the_hole's_images_already_included_eV": 2.24}}, {"line": "N 1s", "atom": "N4", "which_is": "N in C6H21HfN3O3Zr, bonded to 2 C and Zr", "atoms_like_it_with_itself": 3, "bond_lengths_ang": {"C": [1.45, 1.45], "Zr": [2.05]}, "height_over_the_clean_face's_outermost_heavy_atom_ang": 4.4, "binding_energy_eV": {"r²SCAN": 402.62, "HSE06": 402.67, "PBEsol": 402.79}, "shifts": [{"from": "free Zr(NMe2)4's N bonded to 2 C and Zr", "eV": {"r²SCAN": -0.22, "HSE06": -0.21, "PBEsol": -0.22}, "initial-state_part_in_r²SCAN_eV": 0.3, "final-state_part_in_r²SCAN_eV": -0.52}], "in_r²SCAN": {"bader_charge_without_and_with_the_hole_e": [-1.28, -1.2], "species'_gain_of_bader_electrons_with_the_hole": 0.1, "range_of_the_like_atoms'_initial-state_shifts_from_this_one_eV": [-0.02, 0.03], "correction_for_the_hole's_images_already_included_eV": 2.43}}, {"line": "C 1s", "atom": "C5", "which_is": "C in C6H21HfN3O3Zr, bonded to 3 H and N", "atoms_like_it_with_itself": 6, "bond_lengths_ang": {"H": [1.09, 1.1, 1.1], "N": [1.45]}, "height_over_the_clean_face's_outermost_heavy_atom_ang": 4.2, "binding_energy_eV": {"r²SCAN": 290.54, "HSE06": 290.55, "PBEsol": 290.51}, "shifts": [{"from": "free Zr(NMe2)4's C bonded to 3 H and N (the mean of 8 such atoms, at 290.89 eV in r²SCAN, which lie from 290.81 to 290.98)", "eV": {"r²SCAN": -0.35, "HSE06": -0.37, "PBEsol": -0.36}, "initial-state_part_in_r²SCAN_eV": 0.16, "final-state_part_in_r²SCAN_eV": -0.51}], "in_r²SCAN": {"bader_charge_without_and_with_the_hole_e": [0.44, -0.76], "species'_gain_of_bader_electrons_with_the_hole": 0.08, "range_of_the_like_atoms'_initial-state_shifts_from_this_one_eV": [-0.09, 0.11], "correction_for_the_hole's_images_already_included_eV": 2.43}}, {"line": "O 1s", "atom": "O6", "which_is": "O in C6H21HfN3O3Zr, bonded to H and Hf", "atoms_like_it_with_itself": 1, "bond_lengths_ang": {"H": [0.96], "Hf": [1.95]}, "height_over_the_clean_face's_outermost_heavy_atom_ang": 2.0, "binding_energy_eV": {"r²SCAN": 537.35, "HSE06": 537.35, "PBEsol": 537.35}, "shifts": [{"from": "the substrate's own line", "eV": {"r²SCAN": -0.62, "HSE06": -0.6, "PBEsol": -0.6}, "initial-state_part_in_r²SCAN_eV": -0.58, "final-state_part_in_r²SCAN_eV": -0.04}, {"from": "free H2O's O bonded to 2 H", "eV": {"r²SCAN": -2.55, "HSE06": -2.55, "PBEsol": -2.55}, "initial-state_part_in_r²SCAN_eV": 0.0, "final-state_part_in_r²SCAN_eV": -2.55}], "in_r²SCAN": {"bader_charge_without_and_with_the_hole_e": [-1.3, -0.75], "species'_gain_of_bader_electrons_with_the_hole": 0.16, "correction_for_the_hole's_images_already_included_eV": 2.26}}, {"line": "O 1s", "atom": "O7", "which_is": "surface O bonded to H and Si, and to Zr of the species", "atoms_like_it_with_itself": 1, "bond_lengths_ang": {"H": [0.97], "Si": [1.65], "species Zr": [2.56]}, "height_over_the_clean_face's_outermost_heavy_atom_ang": 0.1, "binding_energy_eV": {"r²SCAN": 538.78, "HSE06": 538.79, "PBEsol": 538.65}, "shifts": [{"from": "the substrate's own line", "eV": {"r²SCAN": 0.81, "HSE06": 0.84, "PBEsol": 0.71}, "initial-state_part_in_r²SCAN_eV": 0.72, "final-state_part_in_r²SCAN_eV": 0.09}], "in_r²SCAN": {"bader_charge_without_and_with_the_hole_e": [-1.49, null], "correction_for_the_hole's_images_already_included_eV": 2.16}}, {"line": "O 1s", "atom": "O8", "which_is": "surface O bonded to Si, and to Hf of the species", "atoms_like_it_with_itself": 1, "bond_lengths_ang": {"Si": [1.59], "species Hf": [2.0]}, "height_over_the_clean_face's_outermost_heavy_atom_ang": -0.1, "binding_energy_eV": {"r²SCAN": 536.5, "HSE06": 536.49, "PBEsol": 536.54}, "shifts": [{"from": "the substrate's own line", "eV": {"r²SCAN": -1.47, "HSE06": -1.46, "PBEsol": -1.4}, "initial-state_part_in_r²SCAN_eV": -0.96, "final-state_part_in_r²SCAN_eV": -0.51}], "in_r²SCAN": {"bader_charge_without_and_with_the_hole_e": [-1.49, -0.84], "correction_for_the_hole's_images_already_included_eV": 2.14}}, {"line": "O 1s", "atom": "O9", "which_is": "surface O bonded to Si, and to Hf of the species", "atoms_like_it_with_itself": 1, "bond_lengths_ang": {"Si": [1.6], "species Hf": [1.97]}, "height_over_the_clean_face's_outermost_heavy_atom_ang": -0.4, "binding_energy_eV": {"r²SCAN": 536.8, "HSE06": 536.79, "PBEsol": 536.81}, "shifts": [{"from": "the substrate's own line", "eV": {"r²SCAN": -1.17, "HSE06": -1.16, "PBEsol": -1.13}, "initial-state_part_in_r²SCAN_eV": -0.61, "final-state_part_in_r²SCAN_eV": -0.56}], "in_r²SCAN": {"bader_charge_without_and_with_the_hole_e": [-1.48, -0.83], "correction_for_the_hole's_images_already_included_eV": 2.12}}], "agreement_of_the_functionals": {"shifts_whose_sign_they_agree_on": 11, "shifts_whose_sign_they_disagree_on": 0, "their_mean_span": "0.05 eV, or 4% of the shifts' mean size"}, "clean_face's_top_atoms'_binding_energies_in_r²SCAN_eV": ["O bonded to H and Si, 0.3 Å deep: 538.52", "O bonded to 2 Si, 1.3 Å deep: 538.13", "O bonded to 2 Si, 1.9 Å deep: 538.04", "O bonded to 2 Si, 2.9 Å deep: 537.98"], "structure": {"about": "In Å, with z along the outward normal. The atoms with lines are numbered, and the rest of the species and the slab's nearest atoms follow.", "cell_ang": [[12.857, 0.0, 0.0], [-2.052, 12.692, 0.0], [0.0, 0.0, 25.0]], "atoms": ["Hf1 0.00 0.00 0.00", "Zr2 3.21 -0.45 1.56", "O3 1.82 0.91 0.41", "N4 2.69 0.21 3.44", "C5 4.11 -2.86 3.28", "O6 -1.63 0.14 1.07", "O7 3.34 -1.30 -0.84", "O8 -0.39 1.67 -1.02", "O9 -0.28 -1.40 -1.35", "O 1.13 -1.30 1.21", "H 0.96 -2.25 1.25", "H 2.01 1.77 0.01", "H -1.95 -0.24 1.88", "C 1.64 -0.38 4.23", "C 3.24 1.37 4.11", "H 0.81 0.32 4.40", "H 1.22 -1.27 3.74", "H 2.01 -0.69 5.22", "H 4.04 1.81 3.52", "H 3.65 1.10 5.10", "H 2.47 2.14 4.29", "C 5.10 -3.01 1.15", "N 4.19 -2.24 1.97", "H 5.19 -2.59 0.14", "H 4.78 -4.06 1.07", "H 6.11 -3.04 1.58", "H 3.46 -2.29 3.95", "H 3.71 -3.89 3.22", "H 5.10 -2.93 3.76", "C 4.57 2.26 0.82", "N 4.74 0.86 1.10", "C 6.11 0.46 0.84", "H 3.60 2.63 1.17", "H 5.33 2.87 1.32", "H 4.65 2.48 -0.26", "H 6.26 -0.61 1.04", "H 6.41 0.65 -0.20", "H 6.81 1.02 1.48", "H 3.20 -2.26 -0.88", "Si -0.22 2.53 -2.35", "Si -0.39 -2.16 -2.75", "Si 3.48 -0.59 -2.32", "H 4.38 -4.60 -0.87", "H 9.59 1.17 -0.55", "O 0.17 -1.16 -3.91", "O 0.01 1.50 -3.59", "O 4.70 0.46 -2.27", "O 3.69 -1.74 -3.43", "O 2.09 0.19 -2.65", "O -1.54 3.41 -2.67", "O 0.48 -3.54 -2.77", "O 1.05 3.56 -2.24", "O -1.90 -2.64 -3.09", "O 3.51 -4.60 -1.28", "O 5.34 4.91 -1.29", "O 6.90 -4.57 -0.94", "O 5.91 2.78 -2.80", "O 7.24 0.57 -2.96", "O 8.98 1.58 -1.17", "O 5.88 -2.94 -2.68", "H 6.24 4.85 -0.94", "Si 5.10 4.17 -2.73"]}, "run_times": ["the ground state of a slab in VASP, in PBEsol and then r²SCAN and then HSE06, with its answer to a field (145 atoms): 923 s on 16 vCPUs (AMD EPYC).", "a core hole of a slab in VASP, in PBEsol and then r²SCAN and then HSE06, 9 runs (145 atoms): 736 to 1,665 s each on 16 vCPUs (AMD EPYC)."]}